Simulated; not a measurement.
{"formula": "Mg2Ag3Zn3", "space_group": "Pmmm", "property": "plasma frequency and Fermi velocity", "method": {"name": "r²SCAN", "program": "The DFT code and BoltzTraP2 26.3.1", "known_error": "In our tests on 28 metals, its plasma frequencies missed the measured ones by 13% in the median and were mostly too high, most of all in the magnets Fe and FeSn, at 1.7 and 2.6 times the measured."}, "notes": ["BoltzTraP2 interpolated the bands from 1734 irreducible k-points. The sums over the Fermi surface are at 300 K, without spin–orbit coupling. The plasma frequency is Drude's, unscreened. All electrons are taken to have one mean free path λ, which isn't calculated. Correlations that make electrons heavier are left out."], "values": {"plasma_frequency_eV": 8.06, "rms_fermi_velocity_1e5_m_per_s": 12.9, "resistivity_times_mean_free_path_1e-16_ohm_m2": 10.2, "lowest_plasma_frequency_eV": 7.74, "highest_plasma_frequency_eV": 8.27, "resistivity_times_mean_free_path_along_best_axis_1e-16_ohm_m2": 9.61, "resistivity_times_mean_free_path_along_worst_axis_1e-16_ohm_m2": 10.8}, "structure": {"cell": {"a": 4.163, "b": 4.215, "c": 7.47}, "sites": [["Mg", "2q", 0, 0, 0.2524], ["Ag", "1b", 0.5, 0, 0], ["Ag", "1d", 0.5, 0, 0.5], ["Ag", "1e", 0, 0.5, 0], ["Zn", "1g", 0, 0.5, 0.5], ["Zn", "2t", 0.5, 0.5, 0.2576]], "relaxed_in": "r²SCAN", "starting_structure": "a calculated one from the Alexandria database"}, "ground_state": {"method": "r²SCAN", "program": "dft", "energy_above_hull_meV_per_atom": 49, "magnetic_order": "none"}, "notes_on_the_results": {"notes": ["The plasma frequency is 8.27 eV along a, 8.16 along c and 7.74 along b, with a root mean square of 8.06. On their own k-mesh, these sums have 0.25 states per eV and atom at the Fermi level.", "The resistivity times λ is 9.61 × 10⁻¹⁶ Ω m² along a, 10.3 along c and 10.8 along b, with a harmonic mean of 10.2."]}, "run_times": {"this_property": ["r²SCAN single point with band energies (8 atoms, 336 k-points, bands at 105 k-points): 28 s on 4 vCPUs (AMD EPYC).", "r²SCAN single point with band energies, 7 runs (8 atoms, 336 k-points): from 9 s (bands at 252 k-points) to 22 s (bands at 680 k-points) on 16 vCPUs (AMD EPYC), summing to 1.7 min.", "BoltzTraP2, band interpolation and Boltzmann transport, 4 runs (8 atoms, 6 bands): from 9 s (252 irreducible k-points) to 23 s (1,734 irreducible k-points) on 4 vCPUs (AMD EPYC), summing to 57 s.", "Together these used 33 vCPU-minutes."]}}